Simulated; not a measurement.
{"material": "amorphous Be₀.₉Ta₀.₁O₁.₁₅ on 4H-SiC", "family": "amorphous insulators on GaN and silicon carbide", "design": {"channel": "4H-SiC", "host": "Be", "guest": "Ta", "share": 0.1, "nitrogen": 0}, "what": "one cell of amorphous Be₀.₉Ta₀.₁O₁.₁₅", "formula": "Be59Ta6O74", "method": "Quenched from the melt with the learned potential PET-MAD, which also gave the vibrations, and relaxed with its cell in r²SCAN (our DFT code). The gap with vibrations is from one snapshot, so its difference from the gap at rest is noisy. A gap is at Γ. It passes over one filled level for every 20 anions, and up to as many empty ones that are spread over fewer than ten atoms. The optical permittivity is from r²SCAN in VASP.", "check_against_measurements": {"summary": "Barriers for holes were compared with 18 photoemission values from three groups, mostly of simple oxides on GaN. A change of insulator within one group's values was 0.63 eV off, against 1.03 eV for predicting no change, but among the metal oxides alone it was hardly better than predicting no change. Barriers for electrons failed the same check (1.6 eV off, no better than no change), and oxynitrides, the interface's own dipole and the other properties are unchecked.", "properties": {"barrier for holes": {"bar": "missed, with an error in a change of 0.63 eV, where 0.5 was allowed and predicting no change gives 1.03", "least_change_taken_as_resolved": "0.65 eV"}}, "failed": {"barrier for electrons": "an error in a change of 1.63 eV, against a bar of 0.50 and 1.60 for predicting no change"}}, "known_limit": "Against 12 measured cases on GaN and SiC, ten of this method's conduction edges were within about 0.8 eV, as often high as low. MgO's was about 3 eV too low, and that of an oxide of Al and Ti 1.5 eV too high. So a change in the barrier for electrons between insulators was no better than predicting none.", "caveats": ["By our own rule, a cell is partly crystallised if its cations' strongest Bragg peak is over half a perfect crystal's. Glassy ones have 0.15 to 0.4 of it, and some lie between.", "The hybrid's gaps of these glasses can miss those of real films by about 2 eV either way. Silica's is 9.9 eV against a measured 8.9 (Afanas'ev and Stesmans, 2000), and MgO's barriers on GaN are 2.3 eV for holes and 0.1 for electrons, against a measured 1.2 and 2.8 (Supardan and colleagues, 2019)."], "quench_ps": 15.0, "partly_crystallised": false, "density_g_cm3": 3.384, "optical_permittivity_zz": 2.843, "gap_ev": {"r2scan": 5.226, "hse06": 6.454, "dielectric_dependent_pbe0": 8.271, "dielectric_dependent_pbe0_with_vibrations": 7.774}, "cations": {"Be": {"anions_around": 3.542, "median_bond_angstrom": 1.601}, "Ta": {"anions_around": 5.5, "median_bond_angstrom": 1.927}}, "largest_force_left_ev_angstrom": 0.026, "structure_from_learned_potential": {"lattice_angstrom": [[11.133, 0.0, 0.0], [0.0, 11.133, 0.0], [0.0, 0.0, 11.133]], "sites_fractional": [["O", 0.6784, 0.7306, 0.5573], ["O", 0.0391, 0.4458, 0.7566], ["O", 0.0095, 0.0848, 0.5713], ["Be", 0.4882, 0.9811, 0.9052], ["O", 0.7202, 0.3247, 0.1876], ["Be", 0.7827, 0.2726, 0.4887], ["Be", 0.6911, 0.4273, 0.102], ["O", 0.047, 0.3144, 0.0077], ["O", 0.5612, 0.1474, 0.624], ["Be", 0.373, 0.2129, 0.3283], ["O", 0.8531, 0.2567, 0.3703], ["O", 0.9633, 0.9418, 0.7726], ["O", 0.2705, 0.1333, 0.8568], ["Be", 0.9419, 0.7988, 0.7972], ["O", 0.6509, 0.2966, 0.4711], ["O", 0.387, 0.8975, 0.8325], ["Be", 0.7691, 0.8094, 0.6236], ["Be", 0.5379, 0.2174, 0.5083], ["Be", 0.9175, 0.6523, 0.9989], ["Be", 0.6118, 0.7754, 0.437], ["O", 0.899, 0.7298, 0.3856], ["O", 0.5105, 0.9861, 0.2199], ["Be", 0.729, 0.3117, 0.9024], ["Be", 0.1111, 0.8331, 0.3803], ["O", 0.6968, 0.099, 0.2303], ["O", 0.1716, 0.7644, 0.2753], ["O", 0.6681, 0.6798, 0.932], ["O", 0.5234, 0.4498, 0.3652], ["Be", 0.539, 0.562, 0.2724], ["Be", 0.4092, 0.6438, 0.4142], ["Be", 0.3894, 0.8462, 0.517], ["Be", 0.5743, 0.4127, 0.5], ["Be", 0.3023, 0.5596, 0.9495], ["O", 0.4485, 0.3409, 0.5436], ["Be", 0.7507, 0.1883, 0.1178], ["Be", 0.4164, 0.2841, 0.113], ["O", 0.4632, 0.3452, 0.0023], ["O", 0.0859, 0.7775, 0.5048], ["O", 0.5242, 0.6934, 0.7389], ["Be", 0.5985, 0.6411, 0.6262], ["O", 0.5582, 0.8733, 0.9776], ["O", 0.8326, 0.4956, 0.2968], ["Be", 0.3707, 0.0563, 0.5181], ["O", 0.1938, 0.5703, 0.6796], ["O", 0.4054, 0.6228, 0.2742], ["Be", 0.3292, 0.8953, 0.6989], ["Be", 0.2876, 0.0974, 0.1148], ["Be", 0.2901, 0.9927, 0.9077], ["O", 0.1624, 0.9346, 0.9135], ["O", 0.1449, 0.0675, 0.1018], ["Ta", 0.2876, 0.6961, 0.1778], ["O", 0.0977, 0.2989, 0.5039], ["O", 0.2296, 0.5868, 0.0715], ["O", 0.842, 0.6748, 0.1151], ["Be", 0.775, 0.9535, 0.4511], ["Be", 0.9826, 0.2315, 0.5461], ["O", 0.7755, 0.9681, 0.9325], ["O", 0.8912, 0.164, 0.1631], ["O", 0.3402, 0.5524, 0.4885], ["Be", 0.9761, 0.6959, 0.4972], ["O", 0.4558, 0.1297, 0.4192], ["Ta", 0.0499, 0.2086, 0.1329], ["Ta", 0.7469, 0.8177, 0.0065], ["Be", 0.5741, 0.3662, 0.2552], ["Be", 0.2297, 0.0109, 0.3506], ["Be", 0.3893, 0.3294, 0.6645], ["Be", 0.6577, 0.9477, 0.2561], ["O", 0.6364, 0.6624, 0.3189], ["O", 0.0899, 0.7628, 0.7553], ["O", 0.9524, 0.5922, 0.5845], ["Be", 0.8131, 0.3585, 0.2895], ["Ta", 0.7994, 0.6551, 0.278], ["Be", 0.7532, 0.5523, 0.8975], ["Be", 0.4198, 0.016, 0.3274], ["Be", 0.9211, 0.4477, 0.8321], ["O", 0.6096, 0.5024, 0.6047], ["Be", 0.1474, 0.0519, 0.6003], ["Be", 0.5337, 0.4682, 0.0105], ["O", 0.3842, 0.0223, 0.0218], ["O", 0.9855, 0.107, 0.9383], ["O", 0.7199, 0.8569, 0.1658], ["Be", 0.3839, 0.4196, 0.4388], ["O", 0.3344, 0.9414, 0.4168], ["O", 0.2535, 0.437, 0.8841], ["O", 0.3807, 0.8026, 0.0931], ["O", 0.3008, 0.6782, 0.8639], ["O", 0.7845, 0.5163, 0.7545], ["Be", 0.8878, 0.0143, 0.6679], ["O", 0.6808, 0.4399, 0.9645], ["O", 0.8688, 0.0266, 0.3804], ["Be", 0.6863, 0.4355, 0.6987], ["O", 0.7109, 0.1921, 0.9802], ["Be", 0.893, 0.0289, 0.8621], ["Be", 0.5712, 0.2153, 0.745], ["O", 0.6796, 0.3053, 0.7597], ["Be", 0.5632, 0.122, 0.2277], ["Be", 0.1612, 0.3152, 0.3804], ["O", 0.3052, 0.0938, 0.2628], ["O", 0.9105, 0.7786, 0.9404], ["Be", 0.181, 0.4374, 0.7572], ["O", 0.0932, 0.291, 0.2653], ["O", 0.1018, 0.9742, 0.3746], ["O", 0.8134, 0.1041, 0.7651], ["O", 0.4902, 0.2469, 0.2253], ["Be", 0.5271, 0.0342, 0.6843], ["Be", 0.0531, 0.5364, 0.6567], ["O", 0.1868, 0.9435, 0.6752], ["Be", 0.4578, 0.9225, 0.0952], ["O", 0.4278, 0.9592, 0.615], ["O", 0.8043, 0.9364, 0.585], ["O", 0.8625, 0.2718, 0.6007], ["O", 0.8412, 0.7442, 0.7192], ["Be", 0.153, 0.8093, 0.622], ["O", 0.6647, 0.9001, 0.389], ["O", 0.2949, 0.2363, 0.0735], ["O", 0.4529, 0.5752, 0.9689], ["Be", 0.1947, 0.6765, 0.7779], ["Be", 0.8491, 0.6141, 0.6778], ["O", 0.2523, 0.1286, 0.5527], ["O", 0.8724, 0.3129, 0.8515], ["Be", 0.2863, 0.6249, 0.5899], ["O", 0.4534, 0.2881, 0.7795], ["O", 0.4727, 0.7537, 0.4599], ["Be", 0.9697, 0.2435, 0.9171], ["O", 0.2996, 0.3265, 0.3705], ["Ta", 0.4733, 0.7283, 0.8891], ["Ta", 0.3286, 0.283, 0.8985], ["Be", 0.7057, 0.0847, 0.8808], ["Be", 0.9907, 0.026, 0.4392], ["Be", 0.1039, 0.9072, 0.7907], ["Be", 0.2075, 0.2584, 0.5778], ["Be", 0.0931, 0.0284, 0.978], ["O", 0.2969, 0.7678, 0.6133], ["O", 0.5684, 0.0641, 0.8225], ["O", 0.2519, 0.3318, 0.6871], ["O", 0.5751, 0.4841, 0.1558], ["Be", 0.829, 0.1327, 0.2985], ["O", 0.8945, 0.5388, 0.9366], ["Be", 0.8149, 0.2433, 0.7309]]}, "structure_after_r2scan": {"lattice_angstrom": [[11.059, -0.003, 0.168], [-0.003, 11.118, -0.183], [0.168, -0.183, 11.184]], "sites_fractional": [["O", 0.6772, 0.7314, 0.5518], ["O", 0.0385, 0.4441, 0.7543], ["O", 0.0071, 0.0841, 0.5754], ["Be", 0.4856, 0.9788, 0.9025], ["O", 0.7174, 0.3276, 0.1891], ["Be", 0.7849, 0.2753, 0.487], ["Be", 0.6892, 0.427, 0.1023], ["O", 0.0579, 0.3146, 0.9962], ["O", 0.5569, 0.1496, 0.6253], ["Be", 0.3726, 0.2106, 0.3327], ["O", 0.8553, 0.2632, 0.3674], ["O", 0.961, 0.9402, 0.7686], ["O", 0.2716, 0.1332, 0.862], ["Be", 0.9404, 0.798, 0.7912], ["O", 0.6521, 0.2932, 0.4715], ["O", 0.384, 0.8983, 0.8322], ["Be", 0.7712, 0.8078, 0.6164], ["Be", 0.5384, 0.2173, 0.5098], ["Be", 0.9194, 0.656, 0.9984], ["Be", 0.6137, 0.7755, 0.4328], ["O", 0.9074, 0.7271, 0.3904], ["O", 0.5113, 0.9871, 0.2179], ["Be", 0.7283, 0.3108, 0.9042], ["Be", 0.1096, 0.8272, 0.3856], ["O", 0.6997, 0.1024, 0.23], ["O", 0.173, 0.7575, 0.2798], ["O", 0.6675, 0.6774, 0.9357], ["O", 0.5287, 0.4502, 0.3676], ["Be", 0.5429, 0.5613, 0.2737], ["Be", 0.4082, 0.6435, 0.4127], ["Be", 0.3904, 0.8466, 0.516], ["Be", 0.5782, 0.4117, 0.501], ["Be", 0.3013, 0.5586, 0.9483], ["O", 0.4499, 0.3436, 0.5464], ["Be", 0.7526, 0.191, 0.1165], ["Be", 0.4125, 0.2821, 0.1185], ["O", 0.4591, 0.3419, 0.0071], ["O", 0.0902, 0.7727, 0.5098], ["O", 0.5272, 0.692, 0.7396], ["Be", 0.6031, 0.6403, 0.6245], ["O", 0.555, 0.8735, 0.9726], ["O", 0.8416, 0.4954, 0.2882], ["Be", 0.3721, 0.0545, 0.5178], ["O", 0.1955, 0.5692, 0.6815], ["O", 0.4076, 0.6185, 0.2742], ["Be", 0.3293, 0.8967, 0.7003], ["Be", 0.2816, 0.0951, 0.1213], ["Be", 0.2865, 0.9929, 0.9111], ["O", 0.1573, 0.9363, 0.9149], ["O", 0.1366, 0.0707, 0.1062], ["Ta", 0.2907, 0.6899, 0.1802], ["O", 0.0944, 0.2946, 0.4988], ["O", 0.2301, 0.5811, 0.0735], ["O", 0.8532, 0.6843, 0.12], ["Be", 0.7753, 0.9564, 0.4485], ["Be", 0.9829, 0.2298, 0.5506], ["O", 0.7705, 0.9688, 0.9257], ["O", 0.8964, 0.1785, 0.1593], ["O", 0.3422, 0.5528, 0.4889], ["Be", 0.9812, 0.6895, 0.4998], ["O", 0.4575, 0.1291, 0.4185], ["Ta", 0.0579, 0.2244, 0.1304], ["Ta", 0.7455, 0.8214, 0.0007], ["Be", 0.5744, 0.3651, 0.2546], ["Be", 0.2283, 0.0091, 0.3593], ["Be", 0.3853, 0.3291, 0.6658], ["Be", 0.6579, 0.9508, 0.255], ["O", 0.643, 0.6618, 0.3145], ["O", 0.0903, 0.763, 0.7564], ["O", 0.9566, 0.5838, 0.5824], ["Be", 0.8165, 0.3594, 0.2852], ["Ta", 0.8095, 0.6546, 0.2788], ["Be", 0.7533, 0.5517, 0.9015], ["Be", 0.4189, 0.0141, 0.3262], ["Be", 0.9207, 0.4466, 0.8329], ["O", 0.6188, 0.5012, 0.6057], ["Be", 0.1454, 0.0501, 0.602], ["Be", 0.5316, 0.4666, 0.0119], ["O", 0.3778, 0.0203, 0.0272], ["O", 0.9824, 0.1064, 0.9352], ["O", 0.7176, 0.8659, 0.1572], ["Be", 0.3863, 0.4195, 0.4433], ["O", 0.336, 0.9391, 0.4171], ["O", 0.2519, 0.4366, 0.8804], ["O", 0.3816, 0.7991, 0.0955], ["O", 0.2985, 0.6774, 0.8672], ["O", 0.7881, 0.5144, 0.7577], ["Be", 0.8886, 0.0132, 0.6649], ["O", 0.6801, 0.4388, 0.9662], ["O", 0.8687, 0.0341, 0.3795], ["Be", 0.6893, 0.4344, 0.7008], ["O", 0.7095, 0.1928, 0.9812], ["Be", 0.8904, 0.0297, 0.8587], ["Be", 0.5662, 0.2217, 0.7451], ["O", 0.6779, 0.3061, 0.7628], ["Be", 0.5643, 0.1233, 0.2288], ["Be", 0.1586, 0.3219, 0.3782], ["O", 0.3012, 0.0912, 0.2681], ["O", 0.9089, 0.7781, 0.9342], ["Be", 0.1807, 0.4343, 0.7547], ["O", 0.0952, 0.3175, 0.26], ["O", 0.1003, 0.9675, 0.3814], ["O", 0.8121, 0.1039, 0.7631], ["O", 0.4881, 0.2459, 0.2259], ["Be", 0.5252, 0.0362, 0.6846], ["Be", 0.0562, 0.531, 0.6546], ["O", 0.1862, 0.9453, 0.6772], ["Be", 0.4546, 0.9226, 0.095], ["O", 0.4274, 0.9605, 0.6143], ["O", 0.8089, 0.9338, 0.5787], ["O", 0.8596, 0.2718, 0.6004], ["O", 0.8402, 0.7427, 0.7115], ["Be", 0.1549, 0.8077, 0.6253], ["O", 0.6667, 0.9012, 0.3853], ["O", 0.2868, 0.2377, 0.0844], ["O", 0.4521, 0.571, 0.9648], ["Be", 0.1938, 0.6765, 0.7808], ["Be", 0.8519, 0.6093, 0.6776], ["O", 0.2494, 0.1243, 0.547], ["O", 0.873, 0.3115, 0.8525], ["Be", 0.2884, 0.6251, 0.5929], ["O", 0.4463, 0.2929, 0.7819], ["O", 0.4738, 0.754, 0.4553], ["Be", 0.97, 0.2421, 0.9155], ["O", 0.2992, 0.3247, 0.378], ["Ta", 0.4713, 0.7256, 0.89], ["Ta", 0.3235, 0.2844, 0.9078], ["Be", 0.7014, 0.0851, 0.8782], ["Be", 0.9877, 0.0252, 0.4418], ["Be", 0.1015, 0.9095, 0.792], ["Be", 0.2087, 0.258, 0.5655], ["Be", 0.0845, 0.0285, 0.9834], ["O", 0.2995, 0.7677, 0.6161], ["O", 0.565, 0.0634, 0.8218], ["O", 0.2473, 0.3309, 0.6767], ["O", 0.5707, 0.4824, 0.1551], ["Be", 0.8315, 0.1381, 0.2969], ["O", 0.8937, 0.5388, 0.9403], ["Be", 0.8134, 0.242, 0.7304]]}, "run_times": ["r²SCAN and HSE06 on the channel's crystal in our DFT code (8 atoms): 8 s on 16 vCPUs (Intel Xeon).", "melt, quench and vibrations of the glass with PET-MAD, 6 runs (139 atoms): 3,179 to 5,063 s each on 4 vCPUs (AMD EPYC).", "r²SCAN relaxation of the glass in our DFT code, 6 runs (139 atoms): 66 to 471 s each on 16 vCPUs (AMD EPYC, Intel Xeon).", "levels of the glass in our DFT code, once with HSE06 and twice with dielectric-dependent PBE0, 6 runs (139 atoms): 142 to 279 s each on 16 vCPUs (AMD EPYC, Intel Xeon).", "melt and quench of the insulator on the channel with PET-MAD, 10 runs (309 atoms): 1,184 to 1,861 s each on 16 vCPUs (AMD EPYC, Intel Xeon).", "r²SCAN relaxation of the stack in our DFT code, 10 runs (405 atoms): 203 to 634 s each on 16 vCPUs (Intel Xeon)."]}